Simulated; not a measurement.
{"formula": "NbFe2Ni9", "space_group": "P4/mmm", "property": "magnetic ground state among collinear orders", "method": {"name": "r²SCAN", "program": "dft", "known_error": "On metals of V to Ni other than oxides and halides in our tests, it told rightly whether a magnet has a net moment or is an antiferromagnet in 82 of 96, made strong magnets' net moments 14% too large on average, and gave moments to 13 of 22 that have no magnetic order. Its competing phases and elements may have used any of our builds. Put on one zero, their energies agreed within 0.13 meV per atom in nine of ten, but about one magnetic run in fifty ended in another state."}, "notes": ["The moments are spins alone, and a site's is that within a sphere whose radius is about 0.4 of its atom's shortest bond.", "A label such as Ni2 counts that element's sites, in the structure's order.", "r²SCAN puts the magnetic metals Cr, Fe and Co too low in energy beside many of their compounds, so one that has been made can seem unstable, most of all where that element is among its competing phases.", "Plain r²SCAN's moments in the antiferromagnetic metals that we tested were about right where the measured ones are large, but 1 to 2 μB too high where those are about 2 μB or less. Plain r²SCAN also gives moments, small or large, to many metals that have no magnetic order."], "caution": "Some of these results are doubtful; see the notes after them.", "structure": {"cell": {"a": 3.565, "c": 10.636}, "sites": [["Nb", "1a", 0, 0, 0], ["Fe", "2g", 0, 0, 0.3397], ["Ni", "1c", 0.5, 0.5, 0], ["Ni", "2e", 0, 0.5, 0.5], ["Ni", "2h", 0.5, 0.5, 0.3365], ["Ni", "4i", 0, 0.5, 0.1733]], "relaxed_in": "r²SCAN", "starting_structure": "a calculated one from the Alexandria database"}, "values": {"magnetic_order": "antiferromagnetic", "kind_of_order_is_decided_in_this_method": false, "net_moment_μB_per_formula_unit": 0.0, "site_moments_μB": {"Fe": [3.27, -3.27], "Ni2": [0.78, -0.78], "Ni3": [0.7, -0.7], "Ni4": [0.42, -0.42]}, "list_of_orders": [{"order": "the ground state's order (spins opposed in none of the Fe–Fe pairs at 3.41 Å, none at 3.57 Å and all at 7.23 Å)", "energy_meV_per_magnetic_atom": -2.5}, {"order": "parallel spins", "energy_meV_per_magnetic_atom": 0}, {"order": "spins opposed in none of the Fe–Fe pairs at 3.41 Å, 1/4 at 3.57 Å and none at 7.23 Å", "energy_meV_per_magnetic_atom": 43}, {"order": "spins opposed in all of the Fe–Fe pairs at 3.41 Å, none at 3.57 Å and all at 7.23 Å", "energy_meV_per_magnetic_atom": 54}]}, "ground_state": {"method": "r²SCAN", "program": "dft", "energy_above_hull_meV_per_atom": 29}, "notes_on_the_results": {"notes": ["By their coarse meshes of k-points, the list's energies can be several meV off.", "The magnetic order is undecided, since the lowest states are too close to rank with confidence. One of them has a net moment of 10.4 μB per formula unit, and the values are for another. Spins are parallel out to 7.13 Å, and opposed in all of the Ni3–Ni3 pairs at 7.16 Å and in all of the Fe–Fe pairs at 7.23 Å. That leaves out the Ni atoms with smaller moments. The spins form (001) layers 1.7 to 7.2 Å apart, three up and three down.", "This is the lowest state found from 15 collinear starts. The list's distances and energies, per magnetic atom, are from rougher runs with fewer k-points, on the structure relaxed from parallel spins. With the full k-points, and relaxed only where that promised a gain, this state lies 2.6 meV per magnetic atom below parallel spins. Relaxing this order promised next to no gain, so its structure is the one to which the parallel start relaxed. The list leaves out further states, from +55 up. The atoms that count as magnetic here are all of the Fe and 4/9 of the Ni."]}}